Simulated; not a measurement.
{"formula": "LiRhH3", "space_group": "Pm-3m", "property": "electric field gradients and quadrupole couplings", "method": {"name": "r²SCAN", "program": "dft", "known_error": "In our tests on 74 crystals, 83 quadrupole couplings of various elements lay typically 10% from the measured ones, and within 25% four times in five, though small ones can be far off."}, "notes": ["The gradients are for atoms at rest. Vzz is the tensor's principal value of largest size. A coupling is the size of eQVzz/h, for the isotope's tabulated quadrupole moment Q (Stone, IAEA, INDC(NDS)-0833, 2021).", "Our tests had no ²H."], "values": {"sites": {"Li": {"Vzz_1e21_V_per_m2": 0.0}, "Rh": {"Vzz_1e21_V_per_m2": 0.0}, "H": {"Vzz_1e21_V_per_m2": 1.62, "asymmetry": 0.0, "Vzz_axis": "along ⟨100⟩ (towards a neighbouring Rh)", "isotope": "2H", "quadrupole_coupling_size_MHz": 0.112, "highest_NQR_line_MHz": 0.084}}}, "structure": {"cell": {"a": 3.399}, "sites": [["Li", "1a", 0, 0, 0], ["Rh", "1b", 0.5, 0.5, 0.5], ["H", "3c", 0, 0.5, 0.5]], "relaxed_in": "r²SCAN", "starting_structure": "a calculated one, made by putting other elements into a structure from the Materials Project or the Crystallography Open Database and relaxing it with the learned potential PET-OMat"}, "ground_state": {"method": "r²SCAN", "program": "dft", "energy_above_hull_meV_per_atom": 0, "magnetic_order": "none"}, "notes_on_the_results": {"notes": ["Among the atoms of H, Vzz lies along 3 different directions."]}, "run_times": {"this_property": ["r²SCAN single point with electric field gradients, 2 runs (5 atoms): 4 s (4,394 k-points) and 7 s (9,826 k-points) on 4 vCPUs (Intel Xeon)."]}}